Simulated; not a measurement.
{"formula": "Er4NiGa12", "space_group": "Im-3m", "property": "electric field gradients and quadrupole couplings", "method": {"name": "r²SCAN", "program": "our DFT code", "known_error": "In our tests on 74 crystals, 83 quadrupole couplings of various elements lay typically 10% from the measured ones, and within 25% four times in five, though small ones can be far off."}, "notes": ["In our tests on five metals of lanthanides with 4f in the core, each relaxed in both codes, our DFT code's and VASP's gradients at atoms other than the lanthanide and Pt differed by up to a quarter, and small ones and their asymmetries by more.", "The remaining notes are on the crystal's structure and ground state.", "Er is calculated as trivalent, with its 4f electrons held in the core, so their moment and levels are left out. Its PAW file is pslibrary's, regenerated with an added f projector that was set by agreement with VASP."], "caution": "Some of these results are doubtful; see the notes after them.", "values": {"sites": null}, "structure": {"cell": {"a": 8.453}, "sites": [["Er", "8c", 0.25, 0.25, 0.25], ["Ni", "2a", 0, 0, 0], ["Ga", "12d", 0.25, 0, 0.5], ["Ga", "12e", 0.2877, 0, 0]], "relaxed_in": "r²SCAN", "starting_structure": "a calculated one from the Materials Project"}, "ground_state": {"method": "r²SCAN", "program": "our DFT code", "energy_above_hull_meV_per_atom": 3, "magnetic_order_without_4f_moments": "none"}, "notes_on_the_results": {"notes": ["The gradients are for atoms at rest. Vzz is the tensor's principal value of largest size, in 10²¹ V/m², and η its asymmetry. C_Q is the size of eQVzz/h, for ⁶⁹Ga, which has spin 3/2 and Q = +171 mb (Stone, IAEA, INDC(NDS)-0833, 2021). A site's number counts its element's sites in the structure's order. None is given as a value, since a gradient at Ga didn't settle.", "At Ga1, Vzz = +6.43 along ⟨100⟩ and η = 0, so ⁶⁹Ga has C_Q = 26.6 MHz and its NQR line at 13.3 MHz.", "The gradient at Ga2 didn't settle, since its Vzz of about +0.12 changes by 0.23 on a coarser mesh of k-points.", "By Löwdin's projections, Ga1's p orbital along the axis of Vzz holds 0.58 electrons, and the two across it 0.74 each on average. These counts move charge from anions to cations, so they compare only between sites with like neighbours, and to about 0.03 electron. In our tests an imbalance of under 0.2 electron followed the gradient poorly.", "Vzz at other sites: Er +8.12, Ni 0 by symmetry. Vzz at Er is unsure, since the 4f electrons are frozen as a round shell, which leaves out their own gradient.", "At another element's site that isn't called unsure, a coarser mesh of k-points may change the gradient by up to a quarter, or by 0.04 × 10²¹ V/m² where it is small."]}, "run_times": {"this_property": ["Our DFT code, r²SCAN single point with electric field gradients (17 atoms, 9×9×9 k-mesh): 11 s on 16 vCPUs (AMD EPYC).", "Our DFT code, r²SCAN single point with electric field gradients (17 atoms, 7×7×7 k-mesh): 23 s on 4 vCPUs (AMD EPYC).", "Our DFT code, r²SCAN single point (17 atoms, 7×7×7 k-mesh): 28 s on 4 vCPUs (AMD EPYC).", "Together these used 6.3 vCPU-minutes."]}}